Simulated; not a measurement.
{"formula": "La4Rh3Zn", "space_group": "Pmm2", "property": "orbital make-up of the electronic states", "method": {"name": "r²SCAN, with Löwdin's projections of the states", "program": "our DFT code", "known_error": "In our tests on 61 crystals, our DFT code and VASP agreed within 0.05 eV on a centre and 1 point on a share nine times in ten, but another choice of orbitals often changes a share by 10 to 60% of itself, and typically moves a centre by 0.1 eV, or by 0.3 for an early metal's d and 0.7 for a metal's p."}, "notes": ["Our DFT code projects the states on free atoms' orbitals, made orthogonal by Löwdin's method, and our own script averages over energy, so counts and shares are approximate.", "A shell's centre is the mean energy of the middle 80% of its filled states, over all its element's atoms, and its marks are the means around their 10% and 90% points. Its count includes its share of the bonds, so a formally empty shell has one too.", "In our tests against measurement (in arXiv:1505.05245 and arXiv:2007.11150), r²SCAN put the d states of Zn and Cd 1.6 to 3.2 eV too high.", "Energies are from the Fermi level, and states are counted down to −12 eV, or −17 for La 5d and Zn 3d. A shell may have gaps between its marks, so its centre is a mean and needn't be a level. Weight in a distant band can pull a mark far out, and the centre too.", "Densities of states are of both spins, and are converged to about 5%, except beside narrow peaks and in dips. Those at the Fermi level are averaged over about 0.1 eV, so beside a steep edge they take in its tail.", "The rest of the states lies in shells that aren't named, such as most elements' outer s, or in no orbital, as between the atoms. Most metals' empty p shells aren't projected on, so their neighbours' counts and shares take in part of that weight.", "The d shell of La is wide enough to take in part of the neighbours' states, so its weight in the filled states and at the Fermi level can be too high.", "The f shell of La is empty in the free atom, so its count is mixed in from other states, and its weight in the filled states and at the Fermi level depends much on the projection."], "structure": {"cell": {"a": 4.023, "b": 4.51, "c": 10.834}, "sites": [["La", "1a", 0, 0, 0], ["La", "1b", 0, 0.5, 0.2918], ["La", "1c", 0.5, 0, 0.504], ["La", "1d", 0.5, 0.5, 0.767], ["Rh", "1a", 0, 0, 0.738], ["Rh", "1b", 0, 0.5, 0.5432], ["Rh", "1c", 0.5, 0, 0.2061], ["Zn", "1d", 0.5, 0.5, 0.076]], "relaxed_in": "r²SCAN", "starting_structure": "a calculated one from the Alexandria database"}, "values": {"filled_shells": {"La 5d": {"electrons_per_atom": 2.2, "centre_eV": -2.03, "lower_mark_eV": -3.8, "upper_mark_eV": -0.3}, "La 4f": {"electrons_per_atom": 0.2, "centre_eV": -1.76, "lower_mark_eV": -3.1, "upper_mark_eV": -0.3}, "Rh 4d": {"electrons_per_atom": 8.4, "centre_eV": -2.26, "lower_mark_eV": -3.1, "upper_mark_eV": -1.4}, "Zn 3d": {"electrons_per_atom": 9.9, "centre_eV": -7.44, "lower_mark_eV": -7.5, "upper_mark_eV": -7.4}}, "states_at_the_fermi_level_per_eV_per_atom": 0.68, "mean_states_per_eV_per_atom_in_ranges_from_the_fermi_level": {"−1.5 to 0 eV": 0.69, "−0.3 to 0 eV": 0.66, "0 to 0.3 eV": 0.65, "0 to 1.5 eV": 0.89}, "shares_at_the_fermi_level_percent": {"La 5d": 59, "Rh 4d": 11, "La 4f": 5, "the rest": 24}, "states_at_the_fermi_level_per_eV_per_atom_of_its_element": {"La 5d": 0.8, "La 4f": 0.074, "Rh 4d": 0.21, "Zn 3d": 0.013}}, "ground_state": {"method": "r²SCAN", "program": "our DFT code", "energy_above_hull_meV_per_atom": 37, "magnetic_order": "none"}, "notes_on_the_results": {"notes": ["Within 1.5 eV of the Fermi level the density of states, per eV and atom and averaged over about 0.1 eV, is highest (1.73) at the lower end of that range. Within 1.5 eV of the Fermi level it is lowest (0.33) at −0.65 eV."]}, "run_times": {"this_property": ["Our DFT code, r²SCAN single point with density of states (8 atoms, 288 k-points, 1,440-point k-mesh for the density of states): 49 s on 16 vCPUs (AMD EPYC)."]}}